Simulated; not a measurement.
{"formula": "HfOsIrGa", "space_group": "F-43m", "property": "band gap", "method": {"name": "HSE06, without phonons or spin–orbit coupling, but for the values that name the coupling", "program": "dft", "known_error": "In our tests on 13 compounds of Ru, Rh or Os without moments, to which it gave under 2.3 eV, HSE06's gap was always wider than the measured one, by 0.35 eV on average."}, "notes": ["HSE06's band edges were sought on its k-mesh, at points where the ground state's bands lie at or near their edges, and where its own levels pointed to a narrower gap. So a place that symmetry doesn't fix is usually taken from those bands, and is only rough.", "The change that spin–orbit coupling makes to the gap is from HSE06 made self-consistent with it.", "Coordinates of k are in the reciprocal axes of the conventional cell."], "caution": "Some of these results are doubtful; see the notes after them.", "values": {"band_gap_eV": 0.51, "gap_type": "indirect, but nearly direct", "valence_top_at": "Γ", "conduction_bottom_at": "near k = (0.67, 0, 0)", "least_direct_gap_eV": 0.53, "least_direct_gap_at": "Γ", "band_gap_with_spin_orbit_eV": 0.29, "gap_type_with_spin_orbit": "indirect", "least_direct_gap_with_spin_orbit_eV": 0.36}, "structure": {"cell": {"a": 6.277}, "sites": [["Hf", "4a", 0, 0, 0], ["Os", "4c", 0.25, 0.25, 0.25], ["Ir", "4d", 0.75, 0.75, 0.75], ["Ga", "4b", 0.5, 0.5, 0.5]], "relaxed_in": "r²SCAN", "starting_structure": "a calculated one from the Alexandria database"}, "ground_state": {"method": "r²SCAN", "program": "dft", "energy_above_hull_meV_per_atom": 25, "band_gap_eV": 0.08, "band_gap_with_spin_orbit_eV": 0.0, "magnetic_order": "none"}, "notes_on_the_results": {"notes": ["In so narrow a gap the coupling may have inverted the bands, which this calculation doesn't check.", "The remaining notes are on the crystal's structure and ground state.", "Spin–orbit coupling takes the ground state's density of states at the Fermi level from 0.00 to 0.05 per eV per atom."]}, "run_times": {"this_property": ["HSE06 single point with band energies, 2 runs (4 atoms, 6×6×6 k-mesh): 12 s (bands at 1 k-point) and 21 s (bands at 2 k-points) on 16 vCPUs (Intel Xeon).", "HSE06+SOC single point (4 atoms, 6×6×6 k-mesh): 52 s on 16 vCPUs (Intel Xeon).", "HSE06+SOC single point with band energies, 3 runs (4 atoms, 6×6×6 k-mesh, bands at 2 k-points): 80 s to 2.9 min each on 16 vCPUs (Intel Xeon), summing to 5.5 min.", "Together these used 1.9 vCPU-hours."]}}